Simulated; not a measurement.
{"formula": "LaCuO3", "space_group": "R-3c", "property": "electric field gradients and quadrupole couplings", "method": {"name": "r²SCAN", "program": "dft", "known_error": "In our tests on 74 crystals, none a known magnet or with a U, 83 quadrupole couplings lay typically 10% from the measured ones, but small ones can be far off, and in four salts with nearly degenerate d orbitals Fe's Mössbauer splittings were mostly 1.6 to 3 times too large."}, "notes": ["The gradients are for atoms at rest. Vzz is the tensor's principal value of largest size. A coupling is the size of eQVzz/h, for the isotope's tabulated quadrupole moment Q (Stone, IAEA, INDC(NDS)-0833, 2021).", "The gradients are those of the magnetic state, whose order, uneven filling of the orbitals or slight distortion can give a site a gradient or an asymmetry that the structure's symmetry forbids. Where it makes a site's atoms differ, the largest is given. An NQR line leaves out the hyperfine field of that order, which would split it.", "The remaining notes are on the crystal's structure and ground state.", "The measured crystal that matches it was made under high pressure, and may be only metastable at normal pressure.", "r²SCAN can choose the wrong magnetic order, or give one to a crystal that really has none."], "caution": "The crystal's structure or ground state is in some doubt; see the notes after the results.", "structure": {"cell": {"a": 5.495, "c": 13.177}, "sites": [["La", "6a", 0, 0, 0.25], ["Cu", "6b", 0, 0, 0], ["O", "18e", 0.4471, 0, 0.25]], "relaxed_in": "r²SCAN", "starting_structure": "a measured one from the Crystallography Open Database"}, "values": {"sites": {"La": {"Vzz_1e21_V_per_m2": 5.31, "asymmetry": 0.0, "isotope": "139La", "quadrupole_coupling_size_MHz": 26.5, "highest_NQR_line_MHz": 5.67}, "Cu": {"Vzz_1e21_V_per_m2": -0.185, "asymmetry": 0.0, "Vzz_axis": "along c", "isotope": "63Cu", "quadrupole_coupling_size_MHz": 0.983, "highest_NQR_line_MHz": 0.492}, "O": {"Vzz_1e21_V_per_m2": 12.0, "asymmetry": 0.02, "isotope": "17O", "quadrupole_coupling_size_MHz": 7.46, "highest_NQR_line_MHz": 2.24}}}, "ground_state": {"method": "r²SCAN", "program": "dft", "energy_above_hull_meV_per_atom": 0, "magnetic_order": "antiferromagnetic"}, "notes_on_the_results": {"notes": ["By Löwdin's projections, Cu's d orbitals hold 9.07 electrons, and dxy + dx²−y² − (dxz + dyz)/2 − dz² is −0.02, with z along the axis of Vzz. These counts move charge from anions to cations, so they compare only between sites with like neighbours, and to about 0.03 electron. A positive imbalance makes Vzz more positive, but uneven p orbitals, which aren't counted, often outweigh it.", "The remaining notes are on the crystal's structure and ground state.", "Without a U, the gap in r²SCAN of a compound with moments on an open d shell can be several times too narrow."]}, "run_times": {"this_property": ["r²SCAN single point with electric field gradients (10 atoms, 7×7×7 k-mesh, spin-polarised): 52 s on 4 vCPUs (AMD EPYC).", "r²SCAN single point (10 atoms, 7×7×7 k-mesh, spin-polarised): 35 s on 4 vCPUs (AMD EPYC).", "Together these used 5.8 vCPU-minutes."]}}